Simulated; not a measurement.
{"formula": "Fr2NaYbF6", "space_group": "Fm-3m", "property": "effective masses", "method": {"name": "r²SCAN without spin–orbit coupling or phonons, as the bare bands' conductivity masses, averaged over each edge's carriers at 300 K", "program": "The DFT code and BoltzTraP2 26.3.1"}, "notes": ["The distance to the next band is the least at one k-point, among the states within 0.1 eV of the edge.", "The masses are averaged over magnetic domains.", "A density-of-states mass is that of one band with both spins which would hold as many carriers.", "Spin–orbit coupling on its heavy atoms can change the masses markedly.", "The moments are held in their order, which a real crystal may have lost at 300 K. Another order, even of nearly the same energy, can halve or double a heavy mass.", "Values are capped at 50 mₑ. A heavier mass is only rough, and the interpolation's noise can make it far too light.", "The remaining notes are on the crystal's structure and ground state.", "Nearly all the compounds of Fr from which the hull is built are copies of like elements' compounds, so a missing competing phase is likelier than usual.", "r²SCAN binds trivalent Yb too weakly, by about 0.6 eV for each Yb atom beyond its usual error, and divalent YbCl₂ by 0.4, in our tests against measurement. It also puts Yb's filled 4f levels too high, which narrows the gap of a compound of divalent Yb or closes it.", "Beside the open 4f shell of trivalent Ce, Eu or Yb, the gap in r²SCAN usually opens at the 4f levels, and was 4 to 8 times too narrow in our tests on five oxides.", "With spin–orbit coupling a gap in r²SCAN is usually too narrow, so it needn't be nearer the real one than the gap without.", "r²SCAN can choose the wrong magnetic order, or give one to a crystal that really has none."], "caution": "Some of these results are doubtful; see the notes after them.", "structure": {"cell": {"a": 9.098}, "sites": [["Fr", "8c", 0.25, 0.25, 0.25], ["Na", "4a", 0, 0, 0], ["Yb", "4b", 0.5, 0.5, 0.5], ["F", "24e", 0.2633, 0, 0]], "relaxed_in": "r²SCAN", "starting_structure": "a guess, made by putting other elements into another crystal's structure, with its cell estimated from like compounds, by learned potentials and a fit to DFT's volumes"}, "values": {"electron_mass_mₑ": "over 50", "electron_density_of_states_mass_mₑ": 20, "effective_density_of_conduction_states_at_300_K_per_cm3": 2.3e+21, "conduction_bottom_at": "L", "distance_to_the_next_conduction_band_of_its_spin_eV": 4.36, "distance_to_the_conduction_bottom_of_the_other_spin_eV": 4.39, "hole_mass_mₑ": "over 50", "hole_density_of_states_mass_mₑ": 42, "effective_density_of_valence_states_at_300_K_per_cm3": 6.9e+21, "valence_top_at": "L", "distance_to_the_next_valence_band_of_its_spin_eV": 0.0, "distance_to_the_valence_top_of_the_other_spin_eV": 0.93}, "ground_state": {"method": "r²SCAN", "program": "dft", "energy_above_hull_meV_per_atom": 0, "magnetic_order": "ferromagnetic", "kind_of_order_is_decided_in_this_method": false}, "notes_on_the_results": {"notes": ["Electrons, whose edge lies at L: 270 mₑ in all directions. Their density-of-states mass, that of one band with both spins which would hold as many carriers as all their valleys do, is 20.4 mₑ. At the edge's own wavevector, the next band of its spin lies 6.46 eV higher. Among the states within 0.1 eV of the edge, that vertical distance falls to about 4.36 eV. The other spin's edge lies about 4.39 eV higher.", "The valence band comes within 0.02 eV of its top at L too.", "Holes, whose edge lies at L: 450 mₑ in all directions. Their band comes within 0.02 eV of that edge at L, where the gap counts as direct. Their density-of-states mass, that of one band with both spins which would hold as many carriers as all their valleys do, is 42.2 mₑ. At the edge's own wavevector, the next band of its spin lies 0.03 eV lower. Among the states within 0.1 eV of the edge, that vertical distance falls to zero. The other spin's edge lies about 0.93 eV lower.", "HSE06 puts the valence top at Γ, so the holes' masses may differ from these.", "The gap of these bands, 1.20 eV, is well under HSE06's, 6.59, so their edges may be other states than the real ones, or have other shapes.", "The remaining notes are on the crystal's structure and ground state.", "A distortion to a lower symmetry strains the crystal by up to 0.2% and shifts atoms by up to 0.01 Å, which is averaged out in the structure that is given."], "on_the_method": {"known_error": "We have no test on magnets or on bands as narrow as its electrons' and holes', whose masses depend strongly on the functional, and whose real carriers often hop as small polarons."}}, "run_times": {"this_property": ["r²SCAN single point with band energies, 4 runs (10 atoms, 6×6×6 k-mesh, spin-polarised): from 16 s (bands at 40 k-points) to 37 s (bands at 320 k-points) on 16 vCPUs (AMD EPYC), summing to 1.9 min.", "r²SCAN single point with band energies (10 atoms, 6×6×6 k-mesh, bands at 1 k-point, spin-polarised): 1.9 min on 4 vCPUs (Intel Xeon).", "BoltzTraP2, band interpolation and Boltzmann transport (10 atoms, 4 bands, 44 irreducible k-points): 3 s on 4 vCPUs (AMD EPYC).", "Together these used 38 vCPU-minutes."]}}